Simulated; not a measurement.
{"formula": "BaAg2GeF8", "space_group": "P2/m", "property": "spin–orbit splittings at the band edges", "method": {"name": "r²SCAN with spin–orbit coupling", "program": "dft", "known_error": "In our tests on 11 semiconductors with no atom heavier than tellurium, r²SCAN's split-off energies were typically 5% under the measured ones (in Carrier and Wei, arXiv:cond-mat/0403409), while its gaps are usually too narrow, and its spin splittings have had only one test against measurement (Sakano et al., arXiv:1205.3005)."}, "notes": ["The bands, and so the gap, were made self-consistent with spin–orbit coupling, with no atom moved.", "The crystal has an inversion, which with time reversal keeps every level twofold, so no band's spins are split.", "The remaining notes are on the crystal's structure and ground state.", "r²SCAN puts Cu's and Ag's filled d levels too high, so such a compound's gap is typically 1 to 2 eV too narrow, and can close."], "values": {"r²SCAN_gap_without_the_coupling_eV": 2.34, "r²SCAN_gap_with_the_coupling_eV": 2.3, "valence_top_at": "Γ", "conduction_bottom_at": "Γ", "valence_spin_splitting_meV": 0, "valence_spin_splitting_coefficient_α_eV_Å": 0, "conduction_spin_splitting_meV": 0, "conduction_spin_splitting_coefficient_α_eV_Å": 0}, "structure": {"cell": {"a": 4.515, "b": 7.546, "c": 5.459, "beta": 98.75}, "sites": [["Ag", "2i", 0, 0.2561, 0], ["Ba", "1g", 0.5, 0, 0.5], ["Ge", "1h", 0.5, 0.5, 0.5], ["F", "2m", 0.0435, 0, 0.7584], ["F", "2n", 0.1518, 0.5, 0.2909], ["F", "4o", 0.375, 0.3253, 0.6883]], "relaxed_in": "r²SCAN", "starting_structure": "a calculated one from the Alexandria database"}, "ground_state": {"method": "r²SCAN", "program": "dft", "energy_above_hull_meV_per_atom": 87, "magnetic_order": "none"}, "notes_on_the_results": {"notes": ["Without the coupling, neither edge is a threefold level that lies clear of the other bands, so no split-off energy is given."]}, "run_times": {"this_property": ["r²SCAN+SOC single point with band energies (12 atoms, 48 k-points, with a search for the band edges over many further k-points): 11 s on 16 vCPUs (AMD EPYC)."]}}